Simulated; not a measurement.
{"formula": "TbVO4", "space_group": "I4_1/amd", "property": "band gap under pressure", "method": {"name": "r²SCAN, from cells of slightly less and more volume with the shape and atoms relaxed, at 0 K", "program": "our DFT code", "known_error": "In our tests of r²SCAN on nine mostly stiff crystals without moments, the gap's dE/d ln V was on average 1.0 eV from the measured one and its dE/dP 7 meV per GPa, though a soft crystal's error per GPa can be many times that; none of those tests used our PAW files with 4f in the core."}, "notes": ["With 4f held in the core, the band edges are those of the other electrons, and the real crystal may have a 4f level between them.", "The remaining notes are on the crystal's structure and ground state.", "Tb is calculated as trivalent, with its 4f electrons held in the core, so their moment and levels are left out. Its PAW file is pslibrary's, regenerated with an added f projector that was set by agreement with VASP.", "Tb's filled 4f level can really lie above the anions' bands, and narrow the gap greatly.", "The gap in r²SCAN is usually too narrow, unless a real 4f level lies inside it."], "values": {"gap_slope_with_pressure_meV_per_GPa": 7.6, "gap_slope_with_log_volume_eV": -1.07, "least_direct_gap_slope_with_log_volume_eV": -1.07, "hydrostatic_bulk_modulus_GPa": 141}, "measured": ["The measured bulk modulus is 122 ± 5 GPa, at room temperature, by x-ray diffraction under pressure, on a powder (Errandonea et al., arXiv:1201.5247, 2012).", "A bulk modulus that is fitted to volumes under pressure depends on how fast the fit lets it rise with pressure, and can be off by several per cent. At room temperature it also tends to lie below its value at 0 K.", "Measured: bulk modulus 122 GPa (zircon, powder, 300 K, high-pressure synchrotron XRD)."], "structure": {"origin_choice": 2, "cell": {"a": 7.157, "c": 6.291}, "sites": [["Tb", "4a", 0, 0.75, 0.125], ["V", "4b", 0, 0.25, 0.375], ["O", "16h", 0, 0.0667, 0.2015]], "relaxed_in": "r²SCAN", "starting_structure": "a measured one from the Crystallography Open Database"}, "ground_state": {"method": "r²SCAN", "program": "our DFT code", "energy_above_hull_meV_per_atom": 0, "band_gap_eV": 3.35, "magnetic_order_without_4f_moments": "none"}, "notes_on_the_results": {"notes": ["With 2% less and more volume (steps of 0.02 in ln V), and the shape and atoms relaxed, the pressure changes by +2.97 and −2.66 GPa, which is a bulk modulus of 141 GPa. Each 1% of volume changes a by 0.39% and c by 0.21%.", "The r²SCAN gap changes by +22 meV when squeezed and by −20 meV when stretched, so dE/d ln V is −1.07 eV and dE/dP is 7.6 meV per GPa.", "The gap stays direct, so the least direct gap has nearly the same slope.", "The remaining notes are on the crystal's structure and ground state.", "An estimate puts this formula's other structure higher. It rests on a stored DFT result in our DFT code's r²SCAN+rVV10, shifted by a fit to the scale of our DFT code's r²SCAN. Only the shift depends on a structure that a learned potential relaxed."]}, "run_times": {"this_property": ["Our DFT code, r²SCAN relaxation in a fixed cell, 5 runs (12 atoms, 256 k-points): from 8 s (1 step) to 11 s (3 steps) on 16 vCPUs (AMD EPYC), summing to 47 s.", "Our DFT code, r²SCAN single point with band energies, 3 runs (12 atoms, 4×4×4 k-mesh, bands at 38 k-points): 8 s each on 4 vCPUs (AMD EPYC), summing to 24 s.", "Together these used 14 vCPU-minutes."]}}